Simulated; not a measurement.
{"formula": "CaSiN2", "space_group": "Pbca", "property": "the gap and the moments in HISS, a hybrid with two range separations", "method": {"name": "a middle-range hybrid, starting from the crystal as relaxed in r²SCAN", "program": "dft", "run_in": "HISS", "in_general": "HISS has exact exchange only at middle range (Lucero et al., 2012). Spin–orbit coupling and zero-point motion are left out. Allowing for those, in our tests it usually beat HSE06 in main-group semiconductors above 1.5 eV (tetrahedral ones mostly within 0.3), copper and silver halides, and wide-gap ionic crystals, though there it stays too narrow. Narrower gaps were too wide, and transition-metal oxides' by up to 3 eV. The DFT code gives the levels and the moments, and our own scripts find the band edges among them.", "caveats": ["The authors of HISS fitted its three parameters partly to the band gaps of a small set of solids, and this crystal may have been among them."]}, "notes": ["The DFT code calculated the crystal as relaxed in r²SCAN, with no atom moved, in HISS, which has exact exchange only at middle range, on PBE: at most 36%, where two electrons are 0.8 Å apart, and none where they meet or are far apart."], "values": {"band_gap_by_HISS_in_eV": 5.47, "excess_of_the_least_direct_gap_over_the_band_gap_by_HISS_in_eV": 0}, "structure": {"cell": {"a": 5.121, "b": 10.196, "c": 14.788}, "sites": [["Ca", "8c", 0.1521, 0.2257, 0.1875], ["Ca", "8c", 0.241, 0.509, 0.5651], ["Si", "8c", 0.1837, 0.23, 0.4373], ["Si", "8c", 0.2272, 0.5163, 0.812], ["N", "8c", 0.0949, 0.5232, 0.2156], ["N", "8c", 0.1486, 0.7231, 0.0354], ["N", "8c", 0.1953, 0.5732, 0.4091], ["N", "8c", 0.2234, 0.1799, 0.8382]], "relaxed_in": "r²SCAN", "starting_structure": "a measured one from the Crystallography Open Database"}, "notes_on_the_results": {"notes": ["Band gap (HISS): 5.47 eV, direct, at Γ. r²SCAN's own gap is 4.01 eV, and direct."]}, "run_times": {"this_calculation": ["HISS single point with band energies (64 atoms, 8 k-points, bands at 5 k-points): 6.0 min on 32 vCPUs (AMD EPYC)."]}}